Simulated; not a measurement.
{"formula": "Pd4Au3", "space_group": "C2/m", "property": "electric field gradients and quadrupole couplings", "method": {"name": "r²SCAN", "program": "our DFT code", "known_error": "These runs use's own PAW data, which differ from the ground state's."}, "notes": ["The gradients are for atoms at rest. Vzz is the tensor's principal value of largest size. A coupling is the size of eQVzz/h, for the isotope's tabulated quadrupole moment Q (Stone, IAEA, INDC(NDS)-0833, 2021). A site's number counts its element's sites in the structure's order.", "Spin–orbit coupling is left out, which can move the gradients at and beside Au. In our tests it moved some heavy elements' by next to nothing, and Bi's in Bi₂Se₃ by over half."], "caution": "Some of these results are doubtful; see the notes after them.", "structure": {"cell": {"a": 14.049, "b": 2.757, "c": 6.745, "beta": 118.6}, "sites": [["Pd", "4i", 0.1445, 0, 0.828], ["Pd", "4i", 0.4369, 0, 0.5964], ["Au", "2a", 0, 0, 0], ["Au", "4i", 0.2173, 0, 0.2902]], "relaxed_in": "r²SCAN", "starting_structure": "a calculated one from the Alexandria database"}, "values": {"sites": {"Pd1": {"Vzz_1e21_V_per_m2": 2.7, "asymmetry": 0.22, "isotope": "105Pd", "quadrupole_coupling_size_MHz": 43.0, "highest_NQR_line_MHz": 12.8}, "Pd2": {"Vzz_1e21_V_per_m2": -3.24, "asymmetry": 0.6, "isotope": "105Pd", "quadrupole_coupling_size_MHz": 51.7, "highest_NQR_line_MHz": 14.6}, "Au1": {"Vzz_1e21_V_per_m2": -4.94, "asymmetry": 0.22, "Vzz_axis": "at 49° to its shortest bond (to Au)", "isotope": "197Au", "quadrupole_coupling_size_MHz": 65.4, "highest_NQR_line_MHz": 32.9}, "Au2": {"Vzz_1e21_V_per_m2": -2.31, "asymmetry": 0.41, "Vzz_axis": "at 23° to its shortest bond (to Au)", "isotope": "197Au", "quadrupole_coupling_size_MHz": 30.5, "highest_NQR_line_MHz": 15.7}}}, "ground_state": {"method": "r²SCAN", "program": "our DFT code", "energy_above_hull_meV_per_atom": 99, "magnetic_order": "none"}, "notes_on_the_results": {"notes": ["By Löwdin's projections in our DFT code, Au1's d orbitals hold 9.72 electrons, and dxy + dx²−y² − (dxz + dyz)/2 − dz² is +0.01, with z along the axis of Vzz; Au2's d orbitals hold 9.74 electrons, and dxy + dx²−y² − (dxz + dyz)/2 − dz² is 0.00, with z along the axis of Vzz. These counts move charge from anions to cations, so they compare only between sites with like neighbours, and to about 0.03 electron. A positive imbalance makes Vzz more positive, but uneven p orbitals, which aren't counted, often outweigh it.", "The gradient at Pd1 and Pd2 is what is left of large parts that cancel. In our repeats of gradients over 0.3 × 10²¹ V/m² that passed our other checks, our DFT code's and VASP's sizes differed by over a quarter at 3 of 36 sites of Pd.", "The gradient at Au1 and Au2 is less sure than the known error says. Those of linear gold(I) were 11 to 38% too small, and those of square-planar gold(III) up to 1.9 mm/s off, most of all where the measured one is near zero.", "At Pd1 and Pd2, a coarser mesh of k-points may change the gradient by up to a quarter, or by 0.04 × 10²¹ V/m² where it is small.", "The remaining notes are on the crystal's structure and ground state.", "Another structure of this formula, one from Alexandria in space group Immm, lies 87 meV per atom below the crystal."]}, "run_times": {"this_property": ["Our DFT code, r²SCAN single point with electric field gradients (7 atoms, 3,600 k-points): 69 s on 16 vCPUs (Intel Xeon).", "Our DFT code, r²SCAN single point with electric field gradients on a coarser k-mesh as a check (7 atoms, 1,728 k-points): 49 s on 4 vCPUs (Intel Xeon).", "Our DFT code, r²SCAN single point (7 atoms, 768 k-points): 71 s on 4 vCPUs (Intel Xeon).", "Together these used 26 vCPU-minutes."]}}